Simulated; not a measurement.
{"case": "Ge in place of Ga at the interface of NiAl(001) on GaAs(001)", "method": "The results below are calculated by density functional theory, and not measured. Each follows the name of its functional. The learned potential PET-MAD relaxed 54 starting structures. From its lowest and displacements of the best, r²SCAN in our DFT code (PAW, 500 eV, Gaussian smearing of 0.1 eV) relaxed 12 to 0.02 eV/Å on a shifted 3×3 k-mesh, and gave the listed sites' values on 5×5. The slab has a dipole correction. Its two ends are held, at the distance that PET-MAD's relaxation or else the clean cell gave, unless r²SCAN's stress across it was over 0.3 GPa and so reset that. HSE06, also in our DFT code, ran on the whole cell at r²SCAN's structures. Its value is its difference from r²SCAN on 2×2, added to r²SCAN's. Taking that on 2×2 with another shift instead moves the energies and shifts that are given by up to 0.04 eV. For 3 of HSE06's sites our DFT code warned that a state with a gap or unpaired electrons might lie lower, which wasn't pursued. Band edges are the bulk crystal's in the same functional, placed in the cell by the potential at its atoms. For the lower density, only each region's lowest site, and any undistorted rival of a distorted one, were relaxed again by r²SCAN in a wider cell, with spin where they had it and values on 3×3. The meshes leave a change of under about 0.03 eV between the densities unresolved. A site has spin only where a moment is given. Nothing has spin–orbit coupling.", "check_against_measurements": "Too few measurements were found to check this method on compounds: r²SCAN missed 5 measured shifts of the barrier, all but one by hydrogen at an unknown density, by 0.06 eV (root mean square), against 0.14 eV for guessing no change. At contacts on Si and Ge the same method failed its checks of both segregation energies and shifts. No measurement tested a segregation or partition energy at a contact on a compound, which site is lowest, the barriers themselves, or any value in HSE06 or at the lower density.", "numerical_checks": "In 24 cases at contacts, r²SCAN single points in VASP came within 0.08 eV of our DFT code's for one segregation energy each and any shift, and a finer k-mesh moved those by up to 0.04 eV. A longer search found no lower site for that energy but for a form of Se in Si that only a dense sheet can take. A slab thinner by a fifth moved four dopants' energies at one contact by up to 0.07 eV from the semiconductor's interior and 0.13 eV from the metal's.", "limits": "This is one ordered interface at 0 K, with one dopant atom in each cell. It has no steps, dislocations, vacancies, clusters or second phases, which can dominate a real sample, and nothing tests whether so much of the dopant would dissolve.", "interface": "Calculated figures here are r²SCAN's, unless another method is named. NiAl (CsCl type, space group Pm-3m, with a = 2.86 Å before straining) is laid with its (001) face on GaAs(001), and its [1 0 0] direction along the semiconductor's [1 0 0]. The semiconductor has r²SCAN's own lattice, and the contact is strained to fit it, by −1.0% both along that direction and across it. This orientation was picked because it fits a small cell, and needn't be the one in which a real film grows. The GaAs ends in a plane of 4 As. The next plane has 8 Al, and the one over it 8 Ni. The bonds from the semiconductor to the contact, up to 1.2 times the sum of the covalent radii, are 8 As–Al of 2.51 Å. The slab has 29 Å of the semiconductor under 15 Å of the contact. The contact's far face is held on the strained crystal's sites, and is bare. The clean slab is calculated without spin, though r²SCAN would give that face moments of up to 0.1 μB an atom. Hydrogen closes 6 of the 8 bonds of the semiconductor's far face, and lone pairs fill the rest. The learned potential PET-MAD searched over where each crystal ends and how the two lie, and r²SCAN relaxed 3 of its lowest structures. The lowest of those was taken, with chemical potentials in the middle of their range. Short anneals with that potential then found no lower arrangement of the same atoms, and in r²SCAN another is only 0.10 eV higher. The search may have missed a lower structure, and kept only abrupt ones, so any mixing or further reaction of the two crystals is left out. The structure wasn't compared with a measured one.", "definitions": "The segregation energy is that of the cell with Ge on the lowest site found at the interface, less that with it on the lowest found in one side's interior, both in place of Ga. It is negative where the dopant prefers the interface, which reaches from about 5.5 Å under the boundary to 3.2 Å over it. The boundary is the height at which GaAs, below, meets NiAl. The energies in sites count from that lowest site at the interface. Every cell is neutral and has one dopant, so in an interior too the dopants form a sheet. Its carriers can pass to the other side, 1 to 2 nm away, so that reference isn't a bulk crystal's at a set Fermi level. The shift is the doped cell's barrier for electrons less the clean cell's, from the electrostatic potential at the deep atoms of each side, so that it includes any band bending in the first 1 to 2 nm. The barrier for holes changes by as much the other way. A barrier lies between the Fermi level and a band edge of bulk GaAs, and is negative where the Fermi level is in that band. It wasn't tried in place of As, Al or Ni or as an interstitial, where it may lie lower.", "warnings": ["HSE06 had a coarse k-mesh here, on which other contacts' shifts were up to about 0.1 eV off.", "Some of these results are doubtful; see the notes after them."], "dopant_density_in_1e14_per_cm2": 1.56, "segregation_energy_eV": {"from the interior of GaAs": {"r2SCAN": -0.66, "HSE06": -0.78}}, "electron_barrier_shift_eV": {"r2SCAN": -0.36, "HSE06": -0.42}, "lowest_site_at_the_interface": {"relaxed_in": "r2SCAN", "place": "the second atomic layer of GaAs", "sort": "in place of Ga", "height_over_the_boundary_A": -2.5, "neighbours": "4 As at 2.48 to 2.49 Å", "replaces_atom": 74}, "barriers_eV": {"r2SCAN": {"clean": {"for electrons": 0.47, "for holes": 0.49}, "doped": {"for electrons": 0.11, "for holes": 0.85}}, "HSE06": {"clean": {"for electrons": 0.73, "for holes": 0.62}, "doped": {"for electrons": 0.31, "for holes": 1.04}}}, "at_a_lower_density_in_r2SCAN": {"dopant_density_in_1e14_per_cm2": 0.78, "segregation_energy_eV": {"from the interior of GaAs": -0.61}, "electron_barrier_shift_eV": -0.2, "neighbours_at_the_interface": "4 As at 2.47 Å"}, "sites": [{"relaxed_in": "r2SCAN", "place": "the interior of GaAs", "sort": "in place of Ga", "height_over_the_boundary_A": -13.8, "neighbours": "4 As at 2.50 to 2.51 Å", "replaces_atom": 39, "counts_as_the_interface": false, "energy_eV": {"r2SCAN": 0.66, "HSE06": 0.78}, "raises_the_upper_ends_levels_against_the_lowers_by_eV": {"r2SCAN": 0.87}}, {"relaxed_in": "r2SCAN", "place": "the sixth atomic layer of GaAs", "sort": "in place of Ga", "height_over_the_boundary_A": -8.2, "neighbours": "4 As at 2.48 to 2.49 Å", "replaces_atom": 43, "counts_as_the_interface": false, "energy_eV": {"r2SCAN": 0.49}, "raises_the_upper_ends_levels_against_the_lowers_by_eV": {"r2SCAN": 0.83}}, {"relaxed_in": "r2SCAN", "place": "the fourth atomic layer of GaAs", "sort": "in place of Ga", "height_over_the_boundary_A": -5.3, "neighbours": "4 As at 2.46 to 2.48 Å", "replaces_atom": 72, "counts_as_the_interface": true, "energy_eV": {"r2SCAN": 0.31, "HSE06": 0.32}, "electron_barrier_shift_eV": {"r2SCAN": -0.71, "HSE06": -0.85}}, {"relaxed_in": "r2SCAN", "place": "the second atomic layer of GaAs", "sort": "in place of Ga", "height_over_the_boundary_A": -2.5, "neighbours": "4 As at 2.48 to 2.49 Å", "replaces_atom": 74, "counts_as_the_interface": true, "energy_eV": {"r2SCAN": 0.0, "HSE06": 0.0}, "electron_barrier_shift_eV": {"r2SCAN": -0.36, "HSE06": -0.42}}], "change_in_an_electrons_potential_energy": {"about": "In r²SCAN, with the dopant on that lowest site: the median over the other atoms in slices of 4 Å, against the deep atoms of GaAs.", "height_over_the_boundary_A": [-29, -26, -22, -18, -14, -10, -6, -3, 2, 6, 10, 14], "eV": [0.0, 0.0, 0.0, 0.0, 0.0, 0.0, -0.01, 0.04, 0.35, 0.36, 0.36, 0.37]}, "structures": {"about": "Cartesian positions in Å, both relaxed in r²SCAN. The doped one has the lowest site at the interface, and began from PET-MAD's relaxed structure. Atoms count from 1.", "cell": [[8.0141, 0.0, 0.0], [0.0, 8.0141, 0.0], [0.0, 0.0, 59.029]], "boundary_z": 36.98, "held_atoms": [1, 2, 8, 9, 15, 16, 22, 23, 29, 30, 31, 32, 33, 34, 128, 129, 135, 136, 142, 143, 149, 150, 156, 157, 163, 164, 170, 171, 177, 178], "clean": ["As 4.009 6.067 7.325", "Ga 6.186 2.020 8.930", "As 6.012 4.019 10.344", "Ga 0.002 7.994 11.763", "As 0.002 2.004 13.165", "Ga 2.015 6.012 14.598", "As 2.006 0.002 16.016", "As 4.009 1.868 7.710", "Ga 5.839 6.027 8.931", "As 6.013 0.012 10.344", "Ga 0.002 4.027 11.763", "As 0.002 6.011 13.195", "Ga 1.997 2.005 14.598", "As 2.006 4.009 16.016", "As 0.002 5.877 7.713", "Ga 1.832 2.020 8.930", "As 2.006 4.019 10.344", "Ga 4.009 0.020 11.764", "As 4.009 2.004 13.196", "Ga 6.004 6.012 14.598", "As 6.013 0.002 16.016", "As 0.002 2.060 7.324", "Ga 2.179 6.028 8.931", "As 2.005 0.013 10.344", "Ga 4.009 3.987 11.762", "As 4.009 6.010 13.165", "Ga 6.022 2.005 14.598", "As 6.013 4.009 16.016", "H 4.008 4.558 7.197", "H 4.010 0.504 7.068", "H 4.008 2.654 6.430", "H 0.002 6.663 6.432", "H 0.001 4.512 7.073", "H 0.002 0.553 7.190", "Ga 4.010 4.007 17.434", "As 4.010 6.013 18.850", "Ga 6.014 2.006 20.271", "As 6.013 4.009 21.689", "Ga 0.003 0.002 23.107", "As 0.003 2.006 24.525", "Ga 2.007 6.013 25.944", "As 2.007 0.002 27.362", "Ga 4.010 4.010 28.781", "Ga 4.010 0.004 17.434", "As 4.010 2.006 18.854", "Ga 6.012 6.013 20.271", "As 6.013 0.002 21.689", "Ga 0.003 4.010 23.107", "As 0.003 6.013 24.526", "Ga 2.006 2.006 25.944", "As 2.007 4.010 27.362", "Ga 4.010 0.003 28.781", "Ga 0.003 4.011 17.434", "As 0.003 6.013 18.854", "Ga 2.005 2.006 20.271", "As 2.006 4.009 21.689", "Ga 4.010 0.003 23.107", "As 4.010 2.006 24.526", "Ga 6.013 6.013 25.944", "As 6.014 0.002 27.362", "Ga 0.003 4.010 28.781", "Ga 0.003 -0.001 17.434", "As 0.003 2.005 18.850", "Ga 2.007 6.013 20.271", "As 2.006 0.002 21.689", "Ga 4.010 4.009 23.107", "As 4.010 6.013 24.525", "Ga 6.014 2.006 25.944", "As 6.014 4.010 27.362", "Ga 0.003 0.002 28.781", "As 4.010 6.013 30.199", "Ga 6.014 2.006 31.619", "As 6.014 4.010 33.037", "Ga 0.004 0.003 34.463", "As 0.003 2.006 35.909", "As 4.010 2.006 30.199", "Ga 6.014 6.013 31.619", "As 6.014 0.003 33.037", "Ga 0.004 4.010 34.463", "As 0.003 6.013 35.909", "As 0.003 6.013 30.199", "Ga 2.007 2.006 31.618", "As 2.007 4.010 33.037", "Ga 4.011 0.003 34.463", "As 4.011 2.006 35.908", "As 0.003 2.006 30.199", "Ga 2.007 6.013 31.619", "As 2.007 0.003 33.037", "Ga 4.011 4.010 34.463", "As 4.011 6.013 35.909", "Al 7.005 6.987 37.986", "Ni 5.018 7.039 39.406", "Al 7.022 7.010 40.881", "Ni 5.014 7.014 42.309", "Al 5.028 5.044 37.986", "Ni 3.008 4.992 39.406", "Al 5.011 5.021 40.880", "Ni 3.012 5.017 42.309", "Al 7.005 2.980 37.986", "Ni 5.018 3.032 39.406", "Al 7.022 3.003 40.881", "Ni 5.014 3.007 42.309", "Al 5.028 1.037 37.986", "Ni 3.008 0.985 39.406", "Al 5.011 1.014 40.880", "Ni 3.012 1.010 42.309", "Al 2.998 6.987 37.986", "Ni 1.011 7.039 39.406", "Al 3.015 7.010 40.881", "Ni 1.007 7.014 42.309", "Al 1.021 5.044 37.986", "Ni 7.015 4.992 39.406", "Al 1.004 5.021 40.880", "Ni 7.019 5.017 42.309", "Al 2.998 2.980 37.986", "Ni 1.011 3.032 39.406", "Al 3.015 3.003 40.881", "Ni 1.007 3.007 42.309", "Al 1.021 1.037 37.986", "Ni 7.015 0.985 39.406", "Al 1.004 1.014 40.880", "Ni 7.019 1.010 42.309", "Al 7.018 7.020 43.776", "Ni 5.014 7.016 45.250", "Al 7.018 7.018 46.696", "Ni 5.014 7.017 48.143", "Al 7.019 7.016 49.605", "Ni 5.015 7.017 51.077", "Al 7.018 7.017 52.529", "Al 5.015 5.011 43.776", "Ni 3.012 5.015 45.250", "Al 5.015 5.013 46.696", "Ni 3.012 5.014 48.143", "Al 5.014 5.015 49.605", "Ni 3.011 5.014 51.077", "Al 5.015 5.014 52.529", "Al 7.018 3.013 43.776", "Ni 5.014 3.009 45.250", "Al 7.018 3.011 46.696", "Ni 5.014 3.010 48.143", "Al 7.019 3.009 49.605", "Ni 5.015 3.010 51.077", "Al 7.018 3.010 52.529", "Al 5.015 1.004 43.776", "Ni 3.012 1.008 45.250", "Al 5.015 1.006 46.696", "Ni 3.012 1.007 48.143", "Al 5.014 1.008 49.605", "Ni 3.011 1.007 51.077", "Al 5.015 1.007 52.529", "Al 3.011 7.020 43.776", "Ni 1.007 7.016 45.250", "Al 3.011 7.018 46.696", "Ni 1.007 7.017 48.143", "Al 3.012 7.016 49.605", "Ni 1.008 7.017 51.077", "Al 3.011 7.017 52.529", "Al 1.008 5.011 43.776", "Ni 7.019 5.015 45.250", "Al 1.008 5.013 46.696", "Ni 7.019 5.014 48.143", "Al 1.007 5.015 49.605", "Ni 7.018 5.014 51.077", "Al 1.008 5.014 52.529", "Al 3.011 3.013 43.776", "Ni 1.007 3.009 45.250", "Al 3.011 3.011 46.696", "Ni 1.007 3.010 48.143", "Al 3.012 3.009 49.605", "Ni 1.008 3.010 51.077", "Al 3.011 3.010 52.529", "Al 1.008 1.004 43.776", "Ni 7.019 1.008 45.250", "Al 1.008 1.006 46.696", "Ni 7.019 1.007 48.143", "Al 1.007 1.008 49.605", "Ni 7.018 1.007 51.077", "Al 1.008 1.007 52.529"], "doped": ["As 4.009 6.067 7.301", "Ga 6.186 2.020 8.907", "As 6.012 4.019 10.321", "Ga 0.002 7.996 11.740", "As 0.002 2.006 13.143", "Ga 2.014 6.016 14.577", "As 2.006 0.005 15.995", "As 4.009 1.868 7.687", "Ga 5.839 6.027 8.907", "As 6.012 0.012 10.321", "Ga 0.002 4.029 11.740", "As 0.002 6.013 13.174", "Ga 1.996 2.009 14.577", "As 2.005 4.012 15.995", "As 0.002 5.877 7.689", "Ga 1.832 2.020 8.906", "As 2.006 4.019 10.320", "Ga 4.009 0.022 11.740", "As 4.009 2.006 13.174", "Ga 6.003 6.016 14.576", "As 6.012 0.005 15.995", "As 0.002 2.060 7.301", "Ga 2.179 6.028 8.907", "As 2.005 0.013 10.321", "Ga 4.009 3.988 11.739", "As 4.009 6.012 13.142", "Ga 6.021 2.009 14.577", "As 6.012 4.013 15.995", "H 4.008 4.558 7.174", "H 4.010 0.504 7.045", "H 4.008 2.654 6.407", "H 0.002 6.663 6.409", "H 0.001 4.512 7.049", "H 0.002 0.553 7.167", "Ga 4.009 4.012 17.414", "As 4.009 6.018 18.831", "Ga 6.014 2.012 20.251", "As 6.013 4.016 21.669", "Ga 0.002 0.010 23.089", "As 0.003 2.015 24.507", "Ga 2.006 6.021 25.922", "As 2.006 0.011 27.339", "Ga 4.011 4.020 28.769", "Ga 4.009 0.009 17.414", "As 4.009 2.011 18.835", "Ga 6.012 6.019 20.251", "As 6.013 0.009 21.670", "Ga 0.002 4.017 23.087", "As 0.001 6.020 24.507", "Ga 2.008 2.016 25.923", "As 2.011 4.019 27.343", "Ga 4.009 0.013 28.757", "Ga 0.002 4.016 17.414", "As 0.002 6.018 18.834", "Ga 2.004 2.012 20.251", "As 2.005 4.016 21.669", "Ga 4.009 0.010 23.086", "As 4.009 2.014 24.504", "Ga 6.010 6.021 25.923", "As 6.011 0.012 27.339", "Ga 0.003 4.019 28.752", "Ga 0.002 0.005 17.413", "As 0.002 2.011 18.830", "Ga 2.006 6.019 20.251", "As 2.005 0.009 21.670", "Ga 4.009 4.017 23.086", "As 4.008 6.021 24.503", "Ga 6.012 2.016 25.922", "As 6.010 4.018 27.342", "Ga 0.002 0.012 28.753", "As 4.018 6.031 30.184", "Ga 6.016 2.026 31.590", "As 6.000 4.014 33.017", "Ge 0.001 0.013 34.463", "As 0.136 2.030 35.902", "As 4.003 2.009 30.183", "Ga 6.032 6.008 31.597", "As 5.999 0.013 33.010", "Ga 0.000 4.017 34.411", "As -0.124 6.007 35.902", "As 0.008 6.022 30.168", "Ga 1.991 2.029 31.596", "As 2.018 4.023 33.017", "Ga 4.005 0.008 34.514", "As 4.071 2.021 35.909", "As -0.001 2.016 30.168", "Ga 2.006 6.011 31.590", "As 2.016 0.011 33.008", "Ga 4.008 4.015 34.476", "As 3.950 6.010 35.910", "Al 7.008 7.022 38.028", "Ni 5.015 7.036 39.415", "Al 7.019 7.014 40.893", "Ni 5.015 7.016 42.316", "Al 5.027 5.054 37.989", "Ni 3.006 4.985 39.407", "Al 5.014 5.021 40.888", "Ni 3.012 5.013 42.318", "Al 7.004 2.989 37.988", "Ni 5.020 3.042 39.405", "Al 7.024 3.019 40.888", "Ni 5.015 3.013 42.318", "Al 5.029 1.034 38.017", "Ni 3.012 0.992 39.417", "Al 5.012 1.019 40.893", "Ni 3.012 1.011 42.316", "Al 3.000 6.997 38.019", "Ni 1.011 7.015 39.427", "Al 3.015 7.008 40.893", "Ni 1.006 7.008 42.312", "Al 1.023 5.044 37.987", "Ni 7.017 5.009 39.391", "Al 1.003 5.008 40.888", "Ni 7.020 5.022 42.329", "Al 3.000 2.977 37.989", "Ni 1.012 3.020 39.391", "Al 3.013 3.006 40.889", "Ni 1.006 3.005 42.329", "Al 1.019 1.008 38.027", "Ni 7.016 1.014 39.426", "Al 1.007 1.013 40.894", "Ni 7.020 1.019 42.312", "Al 7.018 7.025 43.784", "Ni 5.014 7.018 45.257", "Al 7.018 7.019 46.701", "Ni 5.014 7.018 48.146", "Al 7.019 7.016 49.607", "Ni 5.015 7.017 51.077", "Al 7.018 7.017 52.529", "Al 5.015 5.014 43.785", "Ni 3.012 5.016 45.256", "Al 5.014 5.014 46.700", "Ni 3.012 5.014 48.144", "Al 5.014 5.015 49.607", "Ni 3.011 5.014 51.077", "Al 5.015 5.014 52.529", "Al 7.017 3.014 43.786", "Ni 5.014 3.009 45.256", "Al 7.018 3.010 46.701", "Ni 5.014 3.011 48.145", "Al 7.019 3.010 49.607", "Ni 5.015 3.010 51.077", "Al 7.018 3.010 52.529", "Al 5.016 1.006 43.782", "Ni 3.012 1.008 45.257", "Al 5.015 1.007 46.700", "Ni 3.012 1.007 48.146", "Al 5.014 1.008 49.607", "Ni 3.011 1.007 51.077", "Al 5.015 1.007 52.529", "Al 3.010 7.020 43.783", "Ni 1.008 7.017 45.258", "Al 3.011 7.018 46.700", "Ni 1.008 7.018 48.146", "Al 3.012 7.016 49.607", "Ni 1.008 7.017 51.077", "Al 3.011 7.017 52.529", "Al 1.009 5.012 43.786", "Ni 7.019 5.017 45.259", "Al 1.008 5.015 46.701", "Ni 7.018 5.014 48.142", "Al 1.007 5.015 49.607", "Ni 7.018 5.014 51.077", "Al 1.008 5.014 52.529", "Al 3.011 3.012 43.785", "Ni 1.007 3.008 45.259", "Al 3.012 3.011 46.700", "Ni 1.008 3.010 48.142", "Al 3.012 3.010 49.607", "Ni 1.008 3.010 51.077", "Al 3.011 3.010 52.529", "Al 1.008 1.001 43.784", "Ni 7.018 1.009 45.257", "Al 1.008 1.006 46.701", "Ni 7.018 1.007 48.145", "Al 1.007 1.008 49.607", "Ni 7.018 1.007 51.077", "Al 1.008 1.007 52.529"]}, "notes_on_the_results": {"warnings": ["On some of the other sites r²SCAN's Fermi level reaches a band edge, which limits their shifts.", "In r²SCAN a site about halfway to the interior of GaAs differs from the like site there by −0.17 eV, so that reference depends on its depth or its neighbours."]}, "run_times": ["r²SCAN relaxation in our DFT code, 14 runs (178 atoms): 450 to 977 s each on 16 vCPUs (AMD EPYC).", "search of the dopant's sites with the learned potential PET-MAD (178 atoms): 179 s on 16 vCPUs (AMD EPYC).", "r²SCAN single point in our DFT code, 11 runs (178 to 356 atoms): 333 to 1,152 s each on 32 vCPUs (AMD EPYC).", "HSE06 single point in our DFT code, 5 runs (178 atoms): 237 to 329 s each on 32 vCPUs (AMD EPYC).", "r²SCAN single point in our DFT code, 8 runs (178 atoms): 133 to 205 s each on 16 vCPUs (AMD EPYC).", "run in our DFT code that needed a larger machine, 3 runs (178 atoms): 739 to 1,141 s each on 32 vCPUs (AMD EPYC).", "HSE06 single point in our DFT code, 3 runs (178 atoms): 1,043 to 1,381 s each on 60 vCPUs (Intel Xeon).", "r²SCAN relaxation in our DFT code, 3 runs (356 atoms): 655 to 942 s each on 32 vCPUs (AMD EPYC).", "r²SCAN band edges of a bulk crystal in our DFT code, 2 runs (2 atoms): 5 to 7 s each on 16 vCPUs (AMD EPYC).", "HSE06 band edges of a bulk crystal in our DFT code (2 atoms): 8 s on 16 vCPUs (AMD EPYC)."]}